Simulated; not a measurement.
{"formula": "MnHfTaO6", "space_group": "P4_2nm", "property": "band gap", "method": {"name": "HSE06, without phonons or spin–orbit coupling, but for the values that name the coupling", "program": "dft", "known_error": "In our tests on 44 magnetic insulators of 3d metals, HSE06 missed the measured gap, mostly an edge of absorption, by 0.7 eV on average, and was usually too wide."}, "notes": ["Whether the gap is direct is judged in the zone of the magnetic cell, which is twice as large as the crystal's primitive cell and folds its bands.", "Excitations within a partly filled d shell can absorb light far below this gap.", "That is with the moments along c, and is only an estimate, since a magnet's band edges may be other states in the two methods.", "The remaining notes are on the crystal's structure and ground state.", "r²SCAN+U can choose the wrong magnetic order, or give one to a crystal that really has none."], "structure": {"cell": {"a": 4.782, "c": 9.186}, "sites": [["Mn", "2a", 0, 0, 0], ["Hf", "2a", 0, 0, 0.3327], ["Ta", "2a", 0, 0, 0.6655], ["O", "4c", 0.1899, 0.1899, 0.5096], ["O", "4c", 0.1883, 0.1883, 0.8368], ["O", "4c", 0.1994, 0.1994, 0.1625]], "relaxed_in": "r²SCAN+U (U = 1.7 eV on Mn)", "starting_structure": "a calculated one from the Alexandria database"}, "values": {"band_gap_eV": 2.77, "gap_type": "indirect, but nearly direct", "least_direct_gap_eV": 2.79, "band_gap_with_spin_orbit_eV": 2.75, "sizes_of_the_largest_moments_within_atomic_spheres_μB": {"Mn": 3.4}}, "ground_state": {"method": "r²SCAN+U", "program": "dft", "energy_above_hull_meV_per_atom": 39, "band_gap_eV": 1.26, "band_gap_with_spin_orbit_eV": 1.24, "magnetic_order": "antiferromagnetic"}, "notes_on_the_results": {"notes": ["The gap with spin–orbit coupling is HSE06's, less the 0.02 eV that the coupling takes from the gap in r²SCAN+U on this structure."]}, "run_times": {"this_property": ["HSE06 single point with band energies (36 atoms, 45 k-points, bands at 10 k-points, spin-polarised): 3.8 min on 32 vCPUs (AMD EPYC)."]}}